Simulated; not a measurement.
{"formula": "MgCo2RhC", "space_group": "P4/mmm", "property": "magnetic ground state among collinear orders", "method": {"name": "r²SCAN", "program": "dft", "known_error": "On metals of V to Ni other than oxides and halides in our tests, it told rightly whether a magnet has a net moment or is an antiferromagnet in 82 of 96, made strong magnets' net moments 14% too large on average, and gave moments to 13 of 22 that have no magnetic order. Its competing phases and elements may have used any of our builds. Put on one zero, their energies agreed within 0.13 meV per atom in nine of ten, but about one magnetic run in fifty ended in another state."}, "notes": ["The moments are spins alone, and a site's is that within a sphere whose radius is about 0.4 of its atom's shortest bond.", "r²SCAN puts the magnetic metals Cr, Fe and Co too low in energy beside many of their compounds, so one that has been made can seem unstable, most of all where that element is among its competing phases.", "Plain r²SCAN's moments in the antiferromagnetic metals that we tested were about right where the measured ones are large, but 1 to 2 μB too high where those are about 2 μB or less. Plain r²SCAN also gives moments, small or large, to many metals that have no magnetic order."], "caution": "Some of these results are doubtful; see the notes after them.", "structure": {"cell": {"a": 3.814, "c": 4.025}, "sites": [["Mg", "1a", 0, 0, 0], ["Co", "2e", 0, 0.5, 0.5], ["Rh", "1c", 0.5, 0.5, 0], ["C", "1d", 0.5, 0.5, 0.5]], "relaxed_in": "r²SCAN", "starting_structure": "a calculated one from the Alexandria database"}, "values": {"magnetic_order": "antiferromagnetic", "kind_of_order_is_decided_in_this_method": true, "net_moment_μB_per_formula_unit": 0.0, "site_moments_μB": {"Co": [1.38, -1.38]}, "list_of_orders": [{"order": "the ground state's order (spins opposed in none of the Co–Co pairs at 2.69 Å, none of the other Co–Co pairs at 3.81 Å and all of the Co–Co pairs at 4.02 Å)", "energy_meV_per_magnetic_atom": -66}, {"order": "spins opposed in half of the Co–Co pairs at 2.69 Å, all of the other Co–Co pairs at 3.81 Å and none of the Co–Co pairs at 4.02 Å", "energy_meV_per_magnetic_atom": -4.3}, {"order": "parallel spins", "energy_meV_per_magnetic_atom": 0}, {"order": "spins opposed in all of the Co–Co pairs at 2.69 Å, none of the other Co–Co pairs at 3.81 Å and all of the Co–Co pairs at 4.02 Å (1.1 μB on Co)", "energy_meV_per_magnetic_atom": 85}]}, "ground_state": {"method": "r²SCAN", "program": "dft", "energy_above_hull_meV_per_atom": 101}, "notes_on_the_results": {"notes": ["By their coarse meshes of k-points, the list's energies can be several meV off.", "Spins are parallel out to 3.81 Å, and opposed in all of the Co–Co pairs at 4.03 Å and in all at 4.85 Å. The spins form alternating (001) layers, 4.0 Å apart.", "This is the lowest state found from nine collinear starts. The list's distances and energies, per Co, are from rougher runs with fewer k-points, on the structure relaxed from parallel spins. With the two compared states relaxed and with the full k-points, this state lies 68 meV per Co below parallel spins. The list leaves out further states, from +43 up."]}}